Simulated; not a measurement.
{"material": "amorphous La₄₂Ta₃₁Ge₂₇ oxide", "nominal_atomic_percent": {"Ge": 9.17, "La": 14.26, "O": 66.04, "Ta": 10.53}, "how_its_cells_were_made": "The learned potential PET-MAD-S 1.6 cooled 6 melts of about 98 atoms (starting temperature 3900 to 4400 K) at 86 to 96 K/ps, with its pressure corrected to DFT's, to 45% of their starting temperature, and then to 300 K in a few ps. VASP, in r²SCAN+rVV10 without spin, then relaxed each glass's atoms and volume at 0 K. Springs kept the hot anions from pairing. So fast a quench leaves more disorder than a real glass has, and the composition may really crystallise or unmix.", "cell": "Number 2 of 6. One cell's values scatter about the glass's.", "atoms_in_the_cell": {"Ge": 9, "La": 14, "O": 64, "Ta": 10}, "structure": {"method": "A learned potential's quench, last relaxed in r²SCAN+rVV10 by our DFT code.", "cubic_cell_side_angstrom": 11.252, "positions_angstrom": {"Ge": [[9.53, 0.65, 2.24], [0.73, 8.02, 3.92], [1.56, 7.91, 0.89], [3.79, 4.52, 2.84], [10.95, 1.47, 9.66], [4.55, 10.88, 4.38], [0.88, 5.2, 5.24], [9.83, 7.09, 5.72], [7.52, 7.09, 1.88]], "La": [[3.64, 7.25, 5.53], [9.08, 10.38, 7.98], [6.7, 7.36, 8.06], [1.89, 1.66, 1.9], [6.52, 1.71, 3.11], [5.92, 5.08, 11.22], [1.69, 4.63, 10.62], [5.32, 9.71, 0.77], [5.12, 10.83, 7.64], [3.16, 2.39, 5.45], [10.47, 4.74, 2.1], [7.32, 9.61, 4.77], [6.54, 5.39, 4.36], [1.54, 10.45, 6.99]], "O": [[1.31, 8.73, 2.42], [9.55, 4.44, 7.45], [8.79, 7.99, 6.73], [8.92, 5.72, 5.08], [2.43, 4.81, 5.83], [7.82, 5.72, 9.4], [4.86, 9.18, 4.83], [3.51, 11.2, 5.9], [10.15, 10.46, 1.44], [6.01, 0.43, 5.17], [6.22, 7.43, 0.77], [9.65, 2.39, 1.7], [5.11, 3.55, 3.62], [2.58, 1.21, 8.33], [3.87, 4.67, 1.09], [9.39, 0.94, 10.36], [2.44, 3.51, 3.37], [0.92, 6.3, 0.92], [3.68, 0.96, 3.53], [1.7, 8.71, 5.16], [10.36, 10.46, 5.86], [10.95, 3.96, 4.76], [0.33, 8.71, 11.07], [6.95, 9.57, 7.17], [4.6, 0.6, 9.79], [4.71, 6.45, 9.48], [7.26, 3.71, 6.56], [3.01, 2.44, 10.76], [9.53, 1.95, 6.09], [2.45, 9.88, 9.35], [11.17, 0.89, 3.14], [0.99, 6.23, 3.76], [7.25, 7.7, 3.48], [3.69, 8.42, 7.59], [4.24, 6.04, 3.58], [2.84, 4.1, 8.59], [1.85, 7.08, 9.44], [9.51, 8.72, 9.69], [11.0, 3.21, 9.51], [9.2, 4.18, 0.05], [7.52, 5.36, 2.03], [0.07, 6.35, 6.33], [5.74, 10.63, 2.84], [8.78, 0.36, 3.85], [11.03, 0.44, 8.27], [9.17, 7.52, 1.31], [7.7, 9.66, 0.23], [10.25, 8.06, 4.26], [7.92, 0.8, 1.34], [0.93, 0.87, 10.78], [3.16, 11.04, 0.76], [5.79, 6.58, 6.19], [1.04, 1.22, 5.56], [5.22, 9.1, 9.66], [10.66, 6.02, 9.53], [4.91, 2.19, 7.31], [8.11, 3.39, 4.13], [0.77, 3.56, 1.15], [7.24, 0.89, 7.99], [5.55, 3.44, 9.38], [6.69, 2.9, 0.68], [0.07, 8.74, 7.81], [8.1, 2.99, 9.39], [3.18, 8.16, 0.24]], "Ta": [[10.57, 0.81, 5.02], [3.77, 2.62, 9.01], [9.39, 9.14, 0.34], [8.38, 2.36, 0.15], [3.67, 8.0, 9.44], [9.34, 4.61, 9.32], [6.71, 2.65, 8.0], [2.75, 0.23, 10.26], [9.13, 3.78, 5.65], [0.09, 7.78, 9.34]]}}, "density": {"method": "The volume that VASP's r²SCAN+rVV10 gave after the learned potential's quench.", "known_error": "It was 4% from the measured density (root mean square) in 45 oxide glasses and dense films.", "g_per_cm3": 6.33}, "thermal_conductivity": {"method": "Calculated by the harmonic theory of Allen and Feldman, in r²SCAN+rVV10 without spin, by our plane-wave PAW DFT code. That relaxed the cell's atoms again at its volume, to 0.003 eV/Å, and found its force constants by perturbation theory, at 500 eV and Γ. They were interpolated to 4×4×4 wavevectors, with the long-ranged forces of the Born charges. A mode's diffusivity sums its couplings to the others by the heat flux, and we gave that sum's delta function a Gaussian's standard deviation of 0.99 meV, which is four spacings of the lower half of the modes. The modes have Bose–Einstein statistics, and the structure is frozen at every temperature. Anharmonicity, the long free paths of sound waves, any electrons' heat and a film's interfaces are left out.", "known_error": "It usually reads low, and it failed its check on films. For about 55 bulk oxide glasses at room temperature, it gave a median 0.8 of the measured value, and 0.65 to 1.1 for eight in ten. About a quarter of those were measured as diffusivities, which we multiplied by our own heat capacities. For 19 oxide and nitride films the median was 0.8 too, but that range was 0.5 to 1.6, and it predicted the changes between one laboratory's films no better than assuming none. In–Zn and In–Ga–Zn oxides read 0.45 to 0.75, and no oxide of Hf or Zr could be checked. Other temperatures are nearly unchecked, and the cold values can be much lower still, as Si₃N₄'s was at 100 K.", "at_300_k_w_per_m_k": 0.563, "along_x_y_and_z_at_300_k_w_per_m_k": [0.563, 0.548, 0.578], "by_temperature_w_per_m_k": {"100 K": 0.319, "150 K": 0.414, "200 K": 0.48, "250 K": 0.528, "300 K": 0.563, "400 K": 0.608, "500 K": 0.633, "600 K": 0.649}}, "dielectric_response": {"method": "Perturbation theory in r²SCAN+rVV10 by our DFT code, on a shifted 2×2×2 mesh, with the ions' part from the harmonic modes at Γ. One soft mode can dominate that part in a cell.", "known_error": "These weren't themselves checked against measurements. In 356 oxide cells both constants were a median 2% above those of a method in VASP, whose static constant erred by about 25% against measured oxides. That one was 1.6 to 1.8 times too high for five of nine films with much La or Zr, and only 0.4 to 0.6 of the four highest measured constants, those of Nb₂O₅, SrTa₂O₆, LaLuO₃ and a bismuth borate.", "electronic_dielectric_constant": 3.83, "static_dielectric_constant": 17.9, "mean_born_charges_e": {"Ge": 3.4, "La": 4.23, "O": -2.24, "Ta": 5.35}}, "run_times": ["r²SCAN+rVV10 relaxation, perturbation theory with a field and Allen–Feldman sums in our DFT code (97 atoms): 630 s on 16 vCPUs (AMD EPYC)."]}